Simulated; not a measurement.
{"formula": "Cr3Ga", "space_group": "Pm-3n", "property": "surface energy and work function", "of": {"face": "(1 1 1)", "termination": "half a plane of Ga, with 3 Cr at 0.70 Å beneath it as cut"}, "method": {"name": "r²SCAN on a slab", "program": "dft", "known_error": "In our r²SCAN tests on four faces of Fe and Ni, work functions were 0.25 to 1.0 eV too low, and Fe's mean surface energy matched measurement; other magnets' are untested."}, "notes": ["The slab was started in the crystal's magnetic order, and no other was tried at the face.", "The surface stress is rough: in our test on one face of a metal, it went from 0.8 to 1.9 N/m with the mesh and the thickness.", "The moments are sizes, for each element's outermost atoms, however deep those lie. Each is within a sphere whose radius is about 0.4 of its atom's shortest bond, so a change in that bond at the face changes the value by that alone.", "The cut leaves half of one plane on each side, and a face that ends in a whole plane can have very different values.", "The cut breaks 36.7 Cr–Cr (2.44 to 3.13 Å) and 29.3 Cr–Ga (2.66 to 2.78 Å) bonds per nm², for the two new faces together.", "The slab is bare and stoichiometric. A learned potential (PET-OMat) chose its cut and starting positions, from which r²SCAN relaxed it. A reconstruction may have been missed, and no other thickness was tried.", "The remaining notes are on the crystal's structure and ground state.", "r²SCAN puts the magnetic metals Cr, Fe and Co too low in energy beside many of their compounds, so one that has been made can seem unstable, most of all where that element is among its competing phases.", "r²SCAN can give a metal moments that are too large, or that the real one lacks, and can choose the wrong order.", "r²SCAN's large moments on Cr made several metals' volumes over 5% too large in our tests."], "caution": "The crystal's structure or ground state is in some doubt; see the notes after the results.", "structure": {"cell": {"a": 4.859}, "sites": [["Cr", "6c", 0.25, 0, 0.5], ["Ga", "2a", 0, 0, 0]], "relaxed_in": "r²SCAN", "starting_structure": "a measured one from the Crystallography Open Database", "slab": {"atoms": 64, "thickness_A": 11.2, "surface_cell": {"a": 6.88, "b": 11.9, "gamma": 89.8}}}, "values": {"surface_energy_J_per_m2": 1.83, "work_function_eV": 4.05, "tensile_surface_stress_averaged_over_directions_N_per_m": 0.8, "outer_atoms_move_out_from_slab_middle_A": {"Ga": -0.13}, "moment_within_spheres_of_topmost_atoms_μB": {"Cr": 3.52}, "their_moment_within_spheres_in_the_crystal_μB": {"Cr": 2.96}}, "ground_state": {"method": "r²SCAN", "program": "dft", "energy_above_hull_meV_per_atom": 66, "magnetic_order": "antiferromagnetic"}, "notes_on_the_results": {"notes": ["Another cut of this face gives 1.93 J/m².", "The remaining notes are on the crystal's structure and ground state.", "Its volume ends 14% larger than in the measured structure from which it began, which is beyond the usual error.", "In its magnetic order, a distortion strains the crystal by up to 0.2% and shifts atoms by up to 0.09 Å, which is averaged out in the structure that is given."]}, "run_times": {"this_property": ["The learned potential PET-OMat, first guess at the structure, which DFT may not use (8 atoms): 9 s on 4 vCPUs (AMD EPYC).", "The learned potential PET-OMat, screening and relaxations of candidate slabs, 3 runs (at most 96 atoms): from 60 s (1 face) to 2.3 min (8 faces) on 16 vCPUs, summing to 5.0 min.", "r²SCAN relaxation in a fixed cell, 6 runs (spin-polarised, cell with vacuum): from 2.4 min (24 atoms, 48 k-points, 7 steps) to 9.8 min (64 atoms, 24 k-points, 11 steps) on 16 vCPUs (AMD EPYC), summing to 35 min.", "r²SCAN single point, 11 runs (spin-polarised): from 86 s (16 atoms, 896 k-points) to 6.1 min (64 atoms, 40 k-points, cell with vacuum) on 16 vCPUs (AMD EPYC), summing to 33 min.", "Together these used 20 vCPU-hours.", "These runs were for 6 cuts of its faces together."]}}